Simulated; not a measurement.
{"material": "β-Al₁.₂₅In₀.₂₅Ga₀.₅O₃/β-Ga₂O₃ on β-Ga₂O₃(010)", "family": "junctions of β-Ga₂O₃'s alloys", "design": {"substrate": "beta-Ga2O3", "face": "010", "first": "beta-Al1.25In0.25Ga0.5O3", "second": "beta-Ga2O3"}, "junction": "β-Al₁.₂₅In₀.₂₅Ga₀.₅O₃/β-Ga₂O₃ on β-Ga₂O₃(010)", "structure": "β-gallia", "substrate": "β-Ga₂O₃", "face": "(010)", "method": {"program": "dft", "version": "0.2.0 for most permittivities and relaxations of superlattices", "settings": "PAW at 520 eV. Each layer is relaxed in r²SCAN as a strained bulk crystal. Its band edges are those of a dielectric-dependent hybrid, which is PBE0 with its share of exact exchange set once to the inverse of the layer's electronic permittivity in r²SCAN. r²SCAN adds the shifts from a finer k-mesh and from spin–orbit coupling. The potentials at the atoms of an r²SCAN superlattice line up the two layers, whose middles are held while the interfaces relax, and the barriers are the mean of its two interfaces'."}, "check_against_measurements": {"summary": "The barrier for electrons was compared with 10 measured junctions of β-(Al,Ga)₂O₃ on β-Ga₂O₃ (Bhuiyan et al., 2020, 2021 and 2023; Wakabayashi et al., 2018), each a valence offset from photoemission plus measured gaps, with up to 52% Al, which was rounded to eighths. Its mean error was 0.07 eV in a value and 0.12 eV in a change between two junctions, but nine of the ten come from one laboratory and are uncertain by 0.15 to 0.2 eV, and four are on (100), which isn't offered here since its calculated value depends by up to 0.2 eV on where the alloy's cell is cut. The barrier for holes, on which the type of alignment rests, failed its check, and the face's effect, alloys with In or more Al, other substrates and the gaps are unchecked.", "properties": {"barrier for electrons": {"bar": "met", "least_change_taken_as_resolved": "0.2 eV"}}, "failed": {"barrier for holes": "an error in a change of 0.133 eV, against a bar of 0.06 and 0.125 for predicting no change"}}, "warnings": "An alloy is one small ordered cell, the interfaces are undoped, and the atoms don't vibrate. Whether a layer could be grown, or would relax its strain, separate or take another structure, is untested.", "definitions": "The barrier for electrons is the second layer's conduction edge less the first's, and that for holes is the first's valence edge less the second's. Of the four methods, the last is the result, and the only one that the check against measurements speaks of. The substrate only sets the lattice in the plane. Strain is positive under tension, against a lattice that in an alloy is interpolated linearly between calculated ones.", "barriers_from_the_first_layer_into_the_second_eV": {"r²SCAN": {"electrons": -0.698, "holes": 0.164}, "HSE06": {"electrons": -0.614, "holes": 0.134}, "dielectric-dependent hybrid": {"electrons": -0.75, "holes": -0.127}, "that hybrid with spin–orbit coupling": {"electrons": -0.751, "holes": -0.127}}, "calculated_alignment": "straddling (type I)", "layers": [{"material": "β-Al₁.₂₅In₀.₂₅Ga₀.₅O₃", "is_an_ordered_model_of_an_alloy": true, "strains_along_the_cell_vectors_in_the_plane_percent": [1.15, 0.8], "principal_strains_in_the_plane_percent": [0.55, 1.26], "strain_along_the_growth_percent": -0.57, "mean_bonds_A": {"In–O": 2.133, "Al–O": 1.956, "Al–O in tetrahedra": 1.788, "Ga–O in tetrahedra": 1.842}, "electronic_permittivity_r2scan": 3.31, "share_of_exact_exchange": 0.302, "orbitals_of_the_edges_r2scan": {"valence": {"O 2p": 0.978, "Al 3p": 0.013}, "conduction": {"O 2s": 0.274, "O 2p": 0.115, "In 5s": 0.183, "In 5p": 0.007, "Al 3s": 0.153, "Al 3p": 0.016, "Ga 4s": 0.248}}, "gap_eV": {"r²SCAN": 3.557, "HSE06": 4.651, "dielectric-dependent hybrid": 5.918, "that hybrid with spin–orbit coupling": 5.919}, "structure_before_relaxing_A": {"symbols": ["O", "O", "O", "O", "O", "O", "O", "O", "O", "O", "O", "O", "In", "Al", "Al", "Al", "Al", "Al", "Ga", "Ga"], "cell": [[5.809, 0.0, 0.0], [-2.925066, 11.899769, 0.0], [0.0, 0.0, 2.988865]], "positions": [[0.156354, 1.963462, 0.0], [2.764431, 2.05866, 0.0], [0.04208, 5.902285, 0.0], [2.841854, 5.997484, 0.0], [0.119503, 9.841109, 0.0], [2.72758, 9.936307, 0.0], [4.304387, 0.047599, 1.494432], [1.582036, 3.891225, 1.494432], [4.190113, 3.986423, 1.494432], [-1.306179, 7.913346, 1.494432], [1.301898, 8.008545, 1.494432], [-1.420453, 11.85217, 1.494432], [2.990452, 4.045922, 0.0], [-0.106518, 7.853848, 0.0], [1.356015, 1.903963, 1.494432], [1.527919, 9.995806, 1.494432], [4.354899, 1.070979, 0.0], [-1.470965, 10.82879, 0.0], [-0.008432, 4.878905, 1.494432], [2.892366, 7.020864, 1.494432]]}, "structure_after_relaxing_A": {"symbols": ["O", "O", "O", "O", "O", "O", "O", "O", "O", "O", "O", "O", "In", "Al", "Al", "Al", "Al", "Al", "Ga", "Ga"], "cell": [[5.809, 0.0, 0.0], [-2.925066, 11.899769, 0.0], [0.0, 0.0, 2.987773]], "positions": [[0.133352, 1.700759, 0.0], [2.716427, 1.838043, 0.0], [0.10988, 6.065597, -0.0], [2.877985, 6.17653, -0.0], [0.094466, 9.885419, 0.0], [2.68972, 10.014821, 0.0], [4.275379, 0.016334, 1.493887], [1.431247, 3.733743, 1.493887], [4.381359, 3.947038, 1.493887], [-1.205162, 7.995172, 1.493887], [1.296515, 8.153105, 1.493887], [-1.458646, 11.726856, 1.493887], [2.957136, 4.036182, 0.0], [-0.040671, 7.960462, -0.0], [1.29331, 1.702451, 1.493887], [1.490793, 10.069649, 1.493887], [4.317387, 0.966297, 0.0], [-1.501552, 10.782545, 0.0], [0.045787, 4.989192, 1.493887], [2.934628, 7.237497, 1.493887]]}}, {"material": "β-Ga₂O₃", "is_an_ordered_model_of_an_alloy": false, "strains_along_the_cell_vectors_in_the_plane_percent": [0.0, 0.0], "principal_strains_in_the_plane_percent": [0.0, 0.0], "strain_along_the_growth_percent": -0.0, "mean_bonds_A": {"Ga–O": 1.998, "Ga–O in tetrahedra": 1.844}, "electronic_permittivity_r2scan": 3.77, "share_of_exact_exchange": 0.265, "orbitals_of_the_edges_r2scan": {"valence": {"O 2p": 0.986, "Ga 4p": 0.005, "Ga 3d": 0.007}, "conduction": {"O 2s": 0.318, "O 2p": 0.009, "Ga 4s": 0.66, "Ga 4p": 0.012}}, "gap_eV": {"r²SCAN": 3.023, "HSE06": 4.17, "dielectric-dependent hybrid": 5.04, "that hybrid with spin–orbit coupling": 5.041}, "structure_before_relaxing_A": {"symbols": ["O", "O", "O", "O", "O", "O", "O", "O", "O", "O", "O", "O", "Ga", "Ga", "Ga", "Ga", "Ga", "Ga", "Ga", "Ga"], "cell": [[5.809, 0.0, 0.0], [-2.925066, 11.899769, 0.0], [0.0, 0.0, 3.039]], "positions": [[0.156354, 1.963462, 0.0], [2.764431, 2.05866, 0.0], [0.04208, 5.902285, 0.0], [2.841854, 5.997484, 0.0], [0.119503, 9.841109, 0.0], [2.72758, 9.936307, 0.0], [4.304387, 0.047599, 1.5195], [1.582036, 3.891225, 1.5195], [4.190113, 3.986423, 1.5195], [-1.306179, 7.913346, 1.5195], [1.301898, 8.008545, 1.5195], [-1.420453, 11.85217, 1.5195], [2.990452, 4.045922, 0.0], [-0.106518, 7.853848, 0.0], [1.356015, 1.903963, 1.5195], [1.527919, 9.995806, 1.5195], [4.354899, 1.070979, 0.0], [-1.470965, 10.82879, 0.0], [-0.008432, 4.878905, 1.5195], [2.892366, 7.020864, 1.5195]]}, "structure_after_relaxing_A": {"symbols": ["O", "O", "O", "O", "O", "O", "O", "O", "O", "O", "O", "O", "Ga", "Ga", "Ga", "Ga", "Ga", "Ga", "Ga", "Ga"], "cell": [[5.809, 0.0, 0.0], [-2.925066, 11.899769, 0.0], [0.0, 0.0, 3.038931]], "positions": [[0.15384, 1.95406, 0.0], [2.766487, 2.062662, 0.0], [0.036774, 5.905395, 0.0], [2.84716, 5.994374, 0.0], [0.117447, 9.837107, 0.0], [2.730094, 9.945709, 0.0], [4.309693, 0.04449, 1.519465], [1.57998, 3.887223, 1.519465], [4.192627, 3.995825, 1.519465], [-1.308693, 7.903944, 1.519465], [1.303954, 8.012546, 1.519465], [-1.425759, 11.855279, 1.519465], [2.983887, 4.061075, 0.0], [-0.099953, 7.838694, 0.0], [1.36258, 1.88881, 1.519465], [1.521354, 10.01096, 1.519465], [4.352297, 1.077577, 0.0], [-1.468363, 10.822192, 0.0], [-0.00583, 4.872308, 1.519465], [2.889764, 7.027461, 1.519465]]}}], "superlattice": {"thicknesses_A": {"β-Al₁.₂₅In₀.₂₅Ga₀.₅O₃": 10.5, "β-Ga₂O₃": 10.6}, "atoms_held": [2, 5, 9, 12, 16, 19, 22, 25, 29, 32, 36, 39, 44, 47, 50, 53, 58, 61, 64, 67, 71, 74, 78, 81, 85, 88, 93, 96, 100, 103, 107, 110, 113, 116, 121, 124, 127, 130, 135, 138], "structure_before_relaxing_A": {"symbols": ["O", "O", "O", "O", "O", "O", "O", "O", "O", "O", "O", "O", "O", "O", "O", "O", "O", "O", "O", "O", "O", "O", "O", "O", "O", "O", "O", "O", "O", "O", "O", "O", "O", "O", "O", "O", "O", "O", "O", "O", "O", "O", "In", "In", "In", "In", "Al", "Al", "Al", "Al", "Al", "Al", "Al", "Al", "Al", "Al", "Al", "Al", "Al", "Al", "Al", "Al", "Al", "Ga", "Ga", "Ga", "Ga", "Ga", "Ga", "Ga", "O", "O", "O", "O", "O", "O", "O", "O", "O", "O", "O", "O", "O", "O", "O", "O", "O", "O", "O", "O", "O", "O", "O", "O", "O", "O", "O", "O", "O", "O", "O", "O", "O", "O", "O", "O", "O", "O", "O", "O", "O", "O", "Ga", "Ga", "Ga", "Ga", "Ga", "Ga", "Ga", "Ga", "Ga", "Ga", "Ga", "Ga", "Ga", "Ga", "Ga", "Ga", "Ga", "Ga", "Ga", "Ga", "Ga", "Ga", "Ga", "Ga", "Ga", "Ga", "Ga", "Ga"], "cell": [[5.809, 0.0, 0.0], [-2.925066, 11.899769, 0.0], [0.0, 0.0, 21.093464]], "positions": [[0.133352, 1.700759, -0.0], [0.133352, 1.700759, 2.987773], [0.133352, 1.700759, 5.975546], [0.133352, 1.700759, 8.963319], [2.716427, 1.838043, 2.987773], [2.716427, 1.838043, 5.975546], [2.716427, 1.838043, 8.963319], [0.10988, 6.065597, -0.0], [0.10988, 6.065597, 2.987773], [0.10988, 6.065597, 5.975546], [0.10988, 6.065597, 8.963319], [2.877985, 6.17653, 2.987773], [2.877985, 6.17653, 5.975546], [2.877985, 6.17653, 8.963319], [0.094466, 9.885419, -0.0], [0.094466, 9.885419, 2.987773], [0.094466, 9.885419, 5.975546], [0.094466, 9.885419, 8.963319], [2.68972, 10.014821, 2.987773], [2.68972, 10.014821, 5.975546], [2.68972, 10.014821, 8.963319], [4.275379, 0.016334, 1.493887], [4.275379, 0.016334, 4.48166], [4.275379, 0.016334, 7.469433], [1.431247, 3.733743, 1.493887], [1.431247, 3.733743, 4.48166], [1.431247, 3.733743, 7.469433], [1.431247, 3.733743, 10.457206], [4.381359, 3.947038, 1.493887], [4.381359, 3.947038, 4.48166], [4.381359, 3.947038, 7.469433], [-1.205162, 7.995172, 1.493887], [-1.205162, 7.995172, 4.48166], [-1.205162, 7.995172, 7.469433], [-1.205162, 7.995172, 10.457206], [1.296515, 8.153105, 1.493887], [1.296515, 8.153105, 4.48166], [1.296515, 8.153105, 7.469433], [-1.458646, 11.726856, 1.493887], [-1.458646, 11.726856, 4.48166], [-1.458646, 11.726856, 7.469433], [-1.458646, 11.726856, 10.457206], [2.957136, 4.036182, -0.0], [2.957136, 4.036182, 2.987773], [2.957136, 4.036182, 5.975546], [2.957136, 4.036182, 8.963319], [-0.040671, 7.960462, 2.987773], [-0.040671, 7.960462, 5.975546], [-0.040671, 7.960462, 8.963319], [1.29331, 1.702451, 1.493887], [1.29331, 1.702451, 4.48166], [1.29331, 1.702451, 7.469433], [1.490793, 10.069649, 1.493887], [1.490793, 10.069649, 4.48166], [1.490793, 10.069649, 7.469433], [1.490793, 10.069649, 10.457206], [4.317387, 0.966297, -0.0], [4.317387, 0.966297, 2.987773], [4.317387, 0.966297, 5.975546], [4.317387, 0.966297, 8.963319], [-1.501552, 10.782545, 2.987773], [-1.501552, 10.782545, 5.975546], [-1.501552, 10.782545, 8.963319], [0.045787, 4.989192, 1.493887], [0.045787, 4.989192, 4.48166], [0.045787, 4.989192, 7.469433], [2.934628, 7.237497, 1.493887], [2.934628, 7.237497, 4.48166], [2.934628, 7.237497, 7.469433], [2.934628, 7.237497, 10.457206], [0.15384, 1.95406, 11.976671], [0.15384, 1.95406, 15.015602], [0.15384, 1.95406, 18.054533], [2.766487, 2.062662, 11.976671], [2.766487, 2.062662, 15.015602], [2.766487, 2.062662, 18.054533], [2.766487, 2.062662, 0.0], [0.036774, 5.905395, 11.976671], [0.036774, 5.905395, 15.015602], [0.036774, 5.905395, 18.054533], [2.84716, 5.994374, 11.976671], [2.84716, 5.994374, 15.015602], [2.84716, 5.994374, 18.054533], [2.84716, 5.994374, 0.0], [0.117447, 9.837107, 11.976671], [0.117447, 9.837107, 15.015602], [0.117447, 9.837107, 18.054533], [2.730094, 9.945709, 11.976671], [2.730094, 9.945709, 15.015602], [2.730094, 9.945709, 18.054533], [2.730094, 9.945709, 0.0], [4.309693, 0.04449, 10.457205], [4.309693, 0.04449, 13.496136], [4.309693, 0.04449, 16.535067], [4.309693, 0.04449, 19.573998], [1.57998, 3.887223, 13.496136], [1.57998, 3.887223, 16.535067], [1.57998, 3.887223, 19.573998], [4.192627, 3.995825, 10.457205], [4.192627, 3.995825, 13.496136], [4.192627, 3.995825, 16.535067], [4.192627, 3.995825, 19.573998], [-1.308693, 7.903944, 13.496136], [-1.308693, 7.903944, 16.535067], [-1.308693, 7.903944, 19.573998], [1.303954, 8.012546, 10.457205], [1.303954, 8.012546, 13.496136], [1.303954, 8.012546, 16.535067], [1.303954, 8.012546, 19.573998], [-1.425759, 11.855279, 13.496136], [-1.425759, 11.855279, 16.535067], [-1.425759, 11.855279, 19.573998], [2.983887, 4.061075, 11.976671], [2.983887, 4.061075, 15.015602], [2.983887, 4.061075, 18.054533], [-0.099953, 7.838694, 11.976671], [-0.099953, 7.838694, 15.015602], [-0.099953, 7.838694, 18.054533], [-0.099953, 7.838694, 0.0], [1.36258, 1.88881, 10.457205], [1.36258, 1.88881, 13.496136], [1.36258, 1.88881, 16.535067], [1.36258, 1.88881, 19.573998], [1.521354, 10.01096, 13.496136], [1.521354, 10.01096, 16.535067], [1.521354, 10.01096, 19.573998], [4.352297, 1.077577, 11.976671], [4.352297, 1.077577, 15.015602], [4.352297, 1.077577, 18.054533], [-1.468363, 10.822192, 11.976671], [-1.468363, 10.822192, 15.015602], [-1.468363, 10.822192, 18.054533], [-1.468363, 10.822192, 0.0], [-0.00583, 4.872308, 10.457205], [-0.00583, 4.872308, 13.496136], [-0.00583, 4.872308, 16.535067], [-0.00583, 4.872308, 19.573998], [2.889764, 7.027461, 13.496136], [2.889764, 7.027461, 16.535067], [2.889764, 7.027461, 19.573998]]}, "structure_after_relaxing_A": {"symbols": ["O", "O", "O", "O", "O", "O", "O", "O", "O", "O", "O", "O", "O", "O", "O", "O", "O", "O", "O", "O", "O", "O", "O", "O", "O", "O", "O", "O", "O", "O", "O", "O", "O", "O", "O", "O", "O", "O", "O", "O", "O", "O", "In", "In", "In", "In", "Al", "Al", "Al", "Al", "Al", "Al", "Al", "Al", "Al", "Al", "Al", "Al", "Al", "Al", "Al", "Al", "Al", "Ga", "Ga", "Ga", "Ga", "Ga", "Ga", "Ga", "O", "O", "O", "O", "O", "O", "O", "O", "O", "O", "O", "O", "O", "O", "O", "O", "O", "O", "O", "O", "O", "O", "O", "O", "O", "O", "O", "O", "O", "O", "O", "O", "O", "O", "O", "O", "O", "O", "O", "O", "O", "O", "Ga", "Ga", "Ga", "Ga", "Ga", "Ga", "Ga", "Ga", "Ga", "Ga", "Ga", "Ga", "Ga", "Ga", "Ga", "Ga", "Ga", "Ga", "Ga", "Ga", "Ga", "Ga", "Ga", "Ga", "Ga", "Ga", "Ga", "Ga"], "cell": [[5.809, 0.0, 0.0], [-2.925066, 11.899769, 0.0], [0.0, 0.0, 21.093464]], "positions": [[0.113334, 1.778634, 0.055155], [0.12389, 1.732635, 3.006343], [0.133352, 1.700759, 5.975546], [0.100044, 1.771468, 8.905067], [2.718305, 1.848961, 3.008487], [2.716427, 1.838043, 5.975546], [2.742537, 1.870547, 8.913944], [0.067991, 5.945393, -0.045542], [0.104019, 6.044404, 2.97609], [0.10988, 6.065597, 5.975546], [0.073768, 6.020119, 8.995979], [2.873171, 6.160161, 3.002021], [2.877985, 6.17653, 5.975546], [2.855367, 6.156566, 8.947433], [0.135905, 9.875651, 0.038062], [0.095122, 9.887331, 2.99342], [0.094466, 9.885419, 5.975546], [0.087098, 9.865987, 8.967423], [2.691694, 10.014962, 3.004376], [2.68972, 10.014821, 5.975546], [2.688456, 10.011976, 8.944612], [4.28636, 0.016805, 1.506087], [4.275379, 0.016334, 4.48166], [4.271958, 0.005623, 7.4598], [1.455543, 3.73437, 1.477285], [1.431247, 3.733743, 4.48166], [1.449236, 3.742918, 7.486593], [1.510139, 3.838394, 10.569238], [4.370827, 3.925862, 1.462698], [4.381359, 3.947038, 4.48166], [4.374302, 3.959471, 7.490643], [-1.233565, 7.982669, 1.553742], [-1.205162, 7.995172, 4.48166], [-1.204722, 7.983615, 7.467515], [-1.259367, 7.951989, 10.419469], [1.299326, 8.131523, 1.563434], [1.296515, 8.153105, 4.48166], [1.290999, 8.141833, 7.463543], [-1.455931, 11.790979, 1.563501], [-1.458646, 11.726856, 4.48166], [-1.458646, 11.735801, 7.465523], [-1.446456, 11.765573, 10.403436], [2.98187, 4.04715, -0.065133], [2.966348, 4.037103, 2.978765], [2.957136, 4.036182, 5.975546], [2.984582, 4.048405, 9.020787], [-0.034145, 7.943942, 3.003784], [-0.040671, 7.960462, 5.975546], [-0.04971, 7.925209, 8.96241], [1.303064, 1.750774, 1.529346], [1.29331, 1.702451, 4.48166], [1.306581, 1.724339, 7.445781], [1.481119, 10.057599, 1.53407], [1.490793, 10.069649, 4.48166], [1.489481, 10.058595, 7.461693], [1.48644, 10.037698, 10.426684], [4.323442, 0.994499, 0.033276], [4.318712, 0.976271, 2.997431], [4.317387, 0.966297, 5.975546], [4.318539, 0.969761, 8.936692], [-1.501132, 10.77623, 3.00416], [-1.501552, 10.782545, 5.975546], [-1.501882, 10.77125, 8.943674], [0.047508, 4.946487, 1.495459], [0.045787, 4.989192, 4.48166], [0.054494, 4.981581, 7.472633], [2.918209, 7.218575, 1.506139], [2.934628, 7.237497, 4.48166], [2.933233, 7.231324, 7.471588], [2.90225, 7.145437, 10.483466], [0.144403, 1.860605, 11.972913], [0.15384, 1.95406, 15.015602], [0.151034, 1.897663, 18.051877], [2.749965, 2.029138, 11.977786], [2.766487, 2.062662, 15.015602], [2.750816, 2.039094, 18.051956], [2.740791, 1.873147, 0.049306], [0.06528, 5.973388, 12.016008], [0.036774, 5.905395, 15.015602], [0.059451, 5.95075, 18.021055], [2.853011, 6.029092, 11.958291], [2.84716, 5.994374, 15.015602], [2.852276, 6.006077, 18.070088], [2.865278, 6.160342, 0.014365], [0.13114, 9.863621, 11.935064], [0.117447, 9.837107, 15.015602], [0.123915, 9.856007, 18.043574], [2.679224, 9.956642, 11.904649], [2.730094, 9.945709, 15.015602], [2.720575, 9.941972, 18.064366], [2.688299, 9.946816, 0.069786], [4.285624, 0.003022, 10.417133], [4.298628, 0.035044, 13.500846], [4.309693, 0.04449, 16.535067], [4.305105, 0.065545, 19.624025], [1.571462, 3.882351, 13.500961], [1.57998, 3.887223, 16.535067], [1.517478, 3.8325, 19.476378], [4.285136, 3.975356, 10.644806], [4.194232, 4.006681, 13.522911], [4.192627, 3.995825, 16.535067], [4.276418, 3.953788, 19.405057], [-1.316834, 7.935723, 13.494092], [-1.308693, 7.903944, 16.535067], [-1.293123, 7.967329, 19.566368], [1.302481, 8.111853, 10.407972], [1.306883, 8.030816, 13.494084], [1.303954, 8.012546, 16.535067], [1.298681, 8.056909, 19.570077], [-1.436483, 11.824172, 13.480287], [-1.425759, 11.855279, 16.535067], [-1.443282, 11.798884, 19.577636], [2.96668, 4.051267, 12.037453], [2.983887, 4.061075, 15.015602], [2.969402, 4.0431, 18.004289], [-0.09651, 7.891599, 11.974744], [-0.099953, 7.838694, 15.015602], [-0.090173, 7.873927, 18.043594], [-0.079915, 7.892565, -0.004488], [1.305044, 1.794156, 10.435182], [1.353962, 1.857097, 13.484325], [1.36258, 1.88881, 16.535067], [1.303138, 1.812709, 19.599795], [1.526564, 10.017072, 13.483433], [1.521354, 10.01096, 16.535067], [1.520838, 10.044871, 19.595839], [4.321667, 1.027803, 11.952385], [4.352297, 1.077577, 15.015602], [4.332876, 1.061001, 18.069544], [-1.495058, 10.793452, 11.954478], [-1.468363, 10.822192, 15.015602], [-1.47551, 10.810148, 18.04187], [-1.492886, 10.800517, 0.023982], [0.01273, 4.948085, 10.504198], [-0.007127, 4.884581, 13.495739], [-0.00583, 4.872308, 16.535067], [0.006905, 4.913817, 19.520055], [2.890032, 7.03684, 13.497275], [2.889764, 7.027461, 16.535067], [2.899415, 7.110488, 19.546073]]}}, "run_times": ["r²SCAN relaxation of a strained layer in the DFT code (20 atoms): 37 s on 16 vCPUs (AMD EPYC).", "r²SCAN bands and permittivity of a strained layer in the DFT code (20 atoms): 96 s on 16 vCPUs (AMD EPYC).", "r²SCAN, HSE06, dielectric-dependent hybrid and spin–orbit levels of a strained layer in the DFT code (20 atoms): 104 s on 16 vCPUs (AMD EPYC).", "r²SCAN relaxation of a strained layer in the DFT code (20 atoms): 43 s on 16 vCPUs (Intel Xeon).", "r²SCAN bands and permittivity of a strained layer in the DFT code (20 atoms): 545 s on 16 vCPUs (Intel Xeon).", "r²SCAN, HSE06, dielectric-dependent hybrid and spin–orbit levels of a strained layer in the DFT code (20 atoms): 74 s on 16 vCPUs (AMD EPYC).", "r²SCAN relaxation of the superlattice (140 atoms): 102 s on 16 vCPUs (AMD EPYC)."]}